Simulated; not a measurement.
{"formula": "Na2UO4", "space_group": "Cmmm", "property": "orbital make-up of the electronic states", "method": {"name": "r²SCAN, with Löwdin's projections of the states", "program": "our DFT code", "known_error": "In our tests on 61 crystals, our DFT code and VASP agreed within 0.05 eV on a centre and 1 point on a share nine times in ten, but another choice of orbitals often changes a share by 10 to 60% of itself, and typically moves a centre by 0.1 eV, or by 0.3 for an early metal's d and 0.7 for a metal's p."}, "notes": ["Our DFT code projects the states on free atoms' orbitals, made orthogonal by Löwdin's method, and our own script averages over energy, so counts and shares are approximate.", "A shell's centre is the mean energy of the middle 80% of its filled states, over all its element's atoms, and its marks are the means around their 10% and 90% points. Its count includes its share of the bonds, so a formally empty shell has one too.", "What a shell has below the lowest energy that is counted, as in the 2s bands of N, O and F, is left out, so its count can be short.", "Energies are from the valence-band top, and states are counted down to −12 eV. A shell may have gaps between its marks, so its centre is a mean and needn't be a level. Weight in a distant band can pull a mark far out, and the centre too.", "In reality the 5f states of U are much changed by spin–orbit coupling and by correlation, which are left out, so their figures are only a rough guide.", "The shares of the highest filled and the lowest empty state are means over any states that are degenerate with them. Those within 0.3 eV can differ, since a flatter band nearby can outweigh that state.", "The rest of the states lies in shells that aren't named, such as most elements' outer s, or in no orbital, as between the atoms. Most metals' empty p shells aren't projected on, so their neighbours' counts and shares take in part of that weight.", "The d shell of U is wide enough to take in part of the neighbours' states, so its weight in the filled states can be too high.", "The remaining notes are on the crystal's structure and ground state.", "Where empty 5f levels set the gap, that in r²SCAN can be far narrower than a hybrid functional's, and we haven't tested it against measurement.", "With spin–orbit coupling a gap in r²SCAN is usually too narrow, so it needn't be nearer the real one than the gap without."], "caution": "The crystal's structure or ground state is in some doubt; see the notes after the results.", "values": {"filled_shells": {"U 6d": {"electrons_per_atom": 1.7, "centre_eV": -3.18, "lower_mark_eV": -4.0, "upper_mark_eV": -1.6}, "U 5f": {"electrons_per_atom": 2.5, "centre_eV": -1.73, "lower_mark_eV": -2.9, "upper_mark_eV": -0.6}, "O 2p": {"electrons_per_atom": 4.7, "centre_eV": -2.05, "lower_mark_eV": -3.5, "upper_mark_eV": -0.7}}, "shares_within_0.3_eV_of_the_valence_band_top_percent": {"O 2p": 75, "U 5f": 15, "the rest": 10}, "shares_within_0.3_eV_of_the_conduction_band_bottom_percent": {"U 5f": 98, "O 2p": 1}, "shares_of_the_highest_filled_state_percent": {"O 2p": 73, "U 5f": 17, "the rest": 10}, "shares_of_the_lowest_empty_state_percent": {"U 5f": 98, "O 2p": 2}}, "structure": {"cell": {"a": 6.679, "b": 9.696, "c": 3.491}, "sites": [["Na", "4e", 0.25, 0.25, 0], ["U", "2c", 0.5, 0, 0.5], ["O", "4g", 0.306, 0, 0], ["O", "4j", 0, 0.3004, 0.5]], "relaxed_in": "r²SCAN", "starting_structure": "a calculated one from the Materials Project"}, "ground_state": {"method": "r²SCAN", "program": "our DFT code", "energy_above_hull_meV_per_atom": 56, "magnetic_order": "none"}, "notes_on_the_results": {"notes": ["The remaining notes are on the crystal's structure and ground state.", "The crystal lies 56 meV per atom above another structure of this formula, one from the Materials Project in space group Pbam."]}, "run_times": {"this_property": ["Our DFT code, r²SCAN single point with density of states (7 atoms, 175 k-points, 1,600-point k-mesh for the density of states): 46 s on 16 vCPUs (Intel Xeon)."]}}